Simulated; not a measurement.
{"formula": "Y2MoSiO8", "space_group": "I-4", "property": "band gap under pressure", "method": {"name": "r²SCAN, from cells of slightly less and more volume with the shape and atoms relaxed, at 0 K", "program": "dft", "known_error": "In our tests of r²SCAN on nine mostly stiff crystals without moments, the gap's dE/d ln V was on average 1.0 eV from the measured one and its dE/dP 7 meV per GPa, though a soft crystal's error per GPa can be many times that."}, "notes": ["The remaining notes are on the crystal's structure and ground state.", "The gap in r²SCAN is typically 20 to 30% too narrow, by our tests."], "caution": "Some of these results are doubtful; see the notes after them.", "structure": {"cell": {"a": 5.032, "c": 11.001}, "sites": [["Y", "2a", 0, 0, 0], ["Y", "2c", 0, 0.5, 0.25], ["Mo", "2b", 0, 0, 0.5], ["Si", "2d", 0, 0.5, 0.75], ["O", "8g", 0.1493, 0.2674, 0.4195], ["O", "8g", 0.1564, 0.7283, 0.8323]], "relaxed_in": "r²SCAN", "starting_structure": "a guess, made by putting other elements into another crystal's structure, and relaxing or resizing it with learned potentials"}, "values": {"gap_slope_with_pressure_meV_per_GPa": 17.1, "gap_slope_with_log_volume_eV": -2.77, "least_direct_gap_slope_with_log_volume_eV": -3.51, "hydrostatic_bulk_modulus_GPa": 162}, "ground_state": {"method": "r²SCAN", "program": "dft", "energy_above_hull_meV_per_atom": 0, "band_gap_eV": 2.65, "magnetic_order": "none"}, "notes_on_the_results": {"notes": ["With 2% less and more volume (steps of 0.02 in ln V), and the shape and atoms relaxed, the pressure changes by +3.40 and −3.09 GPa, which is a bulk modulus of 162 GPa. Each 1% of volume changes a by 0.29% and c by 0.43%.", "The r²SCAN gap changes by +55 meV when squeezed and by −56 meV when stretched, so dE/d ln V is −2.77 eV and dE/dP is 17.1 meV per GPa.", "The least direct gap changes by +70 meV when squeezed and by −70 meV when stretched, so its dE/d ln V is −3.51 eV and its dE/dP is 21.6 meV per GPa.", "In this method a strain lowers the structure's energy, so it is mechanically unstable, and these results are for it with its symmetry kept."]}, "run_times": {"this_property": ["r²SCAN relaxation in a fixed cell, 5 runs (12 atoms, 288 k-points): from 9 s (1 step) to 14 s (4 steps) on 16 vCPUs (AMD EPYC), summing to 56 s.", "r²SCAN single point with band energies, 3 runs (12 atoms, 75 k-points, bands at 27 k-points): 9 to 10 s each on 4 vCPUs (AMD EPYC), summing to 29 s.", "Together these used 17 vCPU-minutes."]}}